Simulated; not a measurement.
{"formula": "NaFe2(HPO4)(PO4)", "space_group": "P-1", "property": "effective masses", "method": {"name": "r²SCAN+U without spin–orbit coupling or phonons, as the bare bands' conductivity masses, averaged over each edge's carriers at 300 K", "program": "The DFT code and BoltzTraP2 26.3.1"}, "notes": ["A carrier's mass is the harmonic mean over directions.", "The distance to the next band is the least at one k-point, among the states within 0.1 eV of the edge.", "A density-of-states mass is that of one band with both spins which would hold as many carriers.", "The moments are held in their order, which a real crystal may have lost at 300 K. Another order, even of nearly the same energy, can halve or double a heavy mass.", "Values are capped at 50 mₑ. A heavier mass is only rough, and the interpolation's noise can make it far too light.", "These masses can depend strongly on the U, and with the same U two codes differed by a quarter in one of our tests. Real carriers in such a crystal may hop as small polarons, which are left out.", "Coordinates of k are in the reciprocal axes of the conventional cell.", "The remaining notes are on the crystal's structure and ground state.", "In our tests on oxides, the gap in r²SCAN with a U missed measured ones by 0.5 eV on average, and was about as often too wide as too narrow.", "r²SCAN+U can choose the wrong magnetic order, or give one to a crystal that really has none."], "caution": "Some of these results are doubtful; see the notes after them.", "values": {"electron_mass_mₑ": 1.5, "electron_masses_by_direction_mₑ": {"at 9° from the normal to the bc plane": 1.2, "at 20° from [01−1]": 1.6, "at 23° from the normal to the ac plane": 2.2}, "electron_density_of_states_mass_mₑ": 0.76, "effective_density_of_conduction_states_at_300_K_per_cm3": 1.6e+19, "conduction_bottom_at": "Γ", "distance_to_the_next_conduction_band_of_its_spin_eV": 0.21, "distance_to_the_conduction_bottom_of_the_other_spin_eV": 0.13, "hole_mass_mₑ": "over 50", "hole_masses_by_direction_mₑ": {"at 15° from [101]": "over 50", "at 14° from a": "over 50", "at 13° from the normal to the ac plane": "over 50"}, "hole_density_of_states_mass_mₑ": 22, "effective_density_of_valence_states_at_300_K_per_cm3": 2.5e+21, "valence_top_at": "zone-boundary point k = (0, 0.5, −0.5)", "distance_to_the_next_valence_band_of_its_spin_eV": 0.0, "distance_to_the_valence_top_of_the_other_spin_eV": 0.11}, "structure": {"cell": {"a": 5.192, "b": 8.502, "c": 8.865, "alpha": 94.52, "beta": 100.7, "gamma": 105.29}, "sites": [["Na", "2i", 0.0744, 0.313, 0.3132], ["Fe", "2i", 0.1839, 0.8804, 0.0931], ["Fe", "2i", 0.2779, 0.3961, 0.7271], ["H", "2i", 0.4257, 0.9383, 0.624], ["P", "2i", 0.3518, 0.7473, 0.4264], ["P", "2i", 0.3782, 0.2571, 0.063], ["O", "2i", 0.1002, 0.6004, 0.365], ["O", "2i", 0.1896, 0.1184, 0.1289], ["O", "2i", 0.207, 0.2587, 0.899], ["O", "2i", 0.3036, 0.8238, 0.5841], ["O", "2i", 0.3478, 0.7736, 0.9469], ["O", "2i", 0.38, 0.8793, 0.3172], ["O", "2i", 0.3892, 0.3085, 0.5395], ["O", "2i", 0.4168, 0.4177, 0.166]], "relaxed_in": "r²SCAN+U (U = 2.5 eV on Fe)", "starting_structure": "a measured one from the Crystallography Open Database"}, "ground_state": {"method": "r²SCAN+U", "program": "dft", "energy_above_hull_meV_per_atom": 22, "magnetic_order": "ferrimagnetic"}, "notes_on_the_results": {"notes": ["Holes, whose edge lies at the zone-boundary point k = (0, 0.5, −0.5): 120 mₑ at 15° from [101], 230 at 14° from a and 290 at 13° from the normal to the ac plane, with a harmonic mean of 190. Their density-of-states mass, that of one band with both spins which would hold as many carriers as all their valleys do, is 21.8 mₑ. At the edge's own wavevector, the next band of its spin lies 0.02 eV lower. Among the states within 0.1 eV of the edge, that vertical distance falls to zero. The other spin's edge lies about 0.11 eV lower.", "HSE06 puts the valence top near k = (0.16, −0.47, 0.29), so the holes' masses may differ from these.", "The remaining notes are on the crystal's structure and ground state.", "Its opposed Fe moments are equal, as in an antiferromagnet, and it counts as ferrimagnetic only because no symmetry relates their sites."], "on_the_method": {"known_error": "We have no test on magnets or on bands as narrow as its holes', whose masses depend strongly on the functional and the U, and whose real carriers often hop as small polarons."}}, "run_times": {"this_property": ["r²SCAN+U single point with band energies, 6 runs (28 atoms, 120 k-points, spin-polarised): from 36 s (bands at 1 k-point) to 2.0 min (bands at 320 k-points) on 16 vCPUs (AMD EPYC), summing to 7.3 min.", "BoltzTraP2, band interpolation and Boltzmann transport (28 atoms, 10 bands, 249 irreducible k-points): 10 s on 4 vCPUs (AMD EPYC).", "Together these used 2.0 vCPU-hours."]}}